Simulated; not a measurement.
{"formula": "C5H5BrCuIN2", "space_group": "P2_1/c", "property": "effective masses", "method": {"name": "r²SCAN+rVV10 without spin–orbit coupling or phonons, as the bare bands' conductivity masses, averaged over each edge's carriers at 300 K", "program": "The DFT code and BoltzTraP2 26.3.1"}, "notes": ["A carrier's mass is the harmonic mean over directions.", "The distance to the next band is the least at one k-point, among the states within 0.1 eV of the edge.", "Spin–orbit coupling on its heavy atoms can change the masses markedly.", "Values are capped at 50 mₑ. A heavier mass is only rough, and the interpolation's noise can make it far too light.", "Coordinates of k are in the reciprocal axes of the conventional cell.", "The remaining notes are on the crystal's structure and ground state.", "r²SCAN binds monovalent Cu in halides too weakly against divalent Cu and the metal, by 0.3 to 0.5 eV for each Cu atom in our tests against measurement. So it makes the real CuCl, CuBr and CuI unstable, and halides with less Cu too stable.", "r²SCAN+rVV10 puts Cu's and Ag's filled d levels too high, so such a compound's gap is typically 0.6 to 1.1 eV too narrow, and can close."], "caution": "Some of these results are doubtful; see the notes after them.", "values": {"electron_mass_mₑ": 3.3, "electron_masses_by_direction_mₑ": {"along b": 1.5, "at 25° from a": 5.8, "at 9° from [101]": 14}, "electron_density_of_states_mass_mₑ": 3.5, "effective_density_of_conduction_states_at_300_K_per_cm3": 1.6e+20, "conduction_bottom_at": "Γ", "distance_to_the_next_conduction_band_eV": 0.0, "hole_mass_mₑ": 1.8, "hole_masses_by_direction_mₑ": {"along b": 0.59, "at 28° from the normal to the bc plane": "over 50", "at 7° from [10−1]": "over 50"}, "hole_density_of_states_mass_mₑ": 5.5, "effective_density_of_valence_states_at_300_K_per_cm3": 3.3e+20, "valence_top_at": "zone-boundary point k = (0.5, 0, 0)", "distance_to_the_next_valence_band_eV": 0.0}, "structure": {"cell": {"a": 8.704, "b": 4.104, "c": 21.569, "beta": 97.64}, "sites": [["Cu", "4e", 0.0395, 0.1789, 0.207], ["C", "4e", 0.1698, 0.5404, 0.5968], ["C", "4e", 0.2799, 0.6291, 0.5597], ["C", "4e", 0.3502, 0.2519, 0.1632], ["C", "4e", 0.434, 0.54, 0.577], ["C", "4e", 0.4687, 0.1545, 0.1289], ["N", "4e", 0.2037, 0.1405, 0.149], ["N", "4e", 0.3829, 0.0485, 0.7138], ["H", "4e", 0.05, 0.6145, 0.5853], ["H", "4e", 0.2908, 0.5539, 0.2305], ["H", "4e", 0.4136, 0.7366, 0.3567], ["H", "4e", 0.4772, 0.5976, 0.2153], ["H", "4e", 0.4754, 0.1188, 0.9495], ["I", "4e", 0.1486, 0.1673, 0.3252], ["Br", "4e", 0.2194, 0.6471, 0.9834]], "relaxed_in": "r²SCAN+rVV10", "starting_structure": "a measured one from the Crystallography Open Database"}, "ground_state": {"method": "r²SCAN+rVV10", "program": "dft", "energy_above_hull_meV_per_atom": 239, "magnetic_order": "none"}, "notes_on_the_results": {"notes": ["The valence band comes within 0.02 eV of its top at Γ too.", "Holes, whose edge lies at the zone-boundary point k = (0.5, 0, 0): 0.59 mₑ along b, 320 at 28° from the normal to the bc plane and 820 at 7° from [10−1], with a harmonic mean of 1.75. Their band comes within 0.02 eV of that edge at Γ, where the gap counts as direct. Their density-of-states mass, with all bands and valleys, is 5.53 mₑ. Two bands meet at the edge, to within 5 meV."], "on_the_method": {"known_error": "We have no test on bands as narrow as its electrons', whose masses depend strongly on the functional, and whose real carriers often hop as small polarons, while in our tests the holes' masses of nine semiconductors were 13% off HSE06's."}}, "run_times": {"this_property": ["r²SCAN+rVV10 single point with band energies, 6 runs (60 atoms, 18 k-points): from 13 s (bands at 1 k-point) to 2.4 min (bands at 320 k-points) on 16 vCPUs (AMD EPYC), summing to 7.0 min.", "BoltzTraP2, band interpolation and Boltzmann transport (60 atoms, 12 bands, 343 irreducible k-points): 5 s on 4 vCPUs (AMD EPYC).", "Together these used 1.9 vCPU-hours."]}}